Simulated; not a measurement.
{"formula": "TlInSe2", "space_group": "I4/mcm", "property": "relaxed structure and ground state", "method": {"name": "optB88-vdW", "program": "VASP 6.6.1", "in_general": "The crystal is relaxed with density functional theory in VASP, a plane-wave PAW code, using optB88-vdW, a nonlocal van der Waals functional, with spin. DFT starts from a learned potential's guess (PET-MAD or PET-OMat) where that lies near the starting structure, and from the starting structure too where the guess goes far. A few collinear magnetic orders are tried wherever a moment survives, and the relaxation keeps the starting symmetry unless such an order lowers it. All this is at 0 K, for perfectly ordered crystals, without zero-point energy, spin–orbit coupling or a Hubbard U. VASP gives the energies, forces and stresses, and our own optimiser moves the atoms and the cell, with the stress corrected for the finite cutoff.", "caveats": ["Spin–orbit coupling, which is left out, may narrow or close this gap. In our tests on 202 insulators with thallium, pooled over methods from PBE and r²SCAN to hybrids and G₀W₀, it took 0.15 eV off the gap in the median, and up to 1.0."]}, "values": {"volume_Å3_per_atom": 28.85, "density_g_per_cm3": 6.87, "formation_energy_eV_per_atom": -0.538, "band_gap_eV": 0.71, "least_direct_gap_eV": 0.71, "magnetic_order": "none"}, "structure": {"cell": {"a": 8.148, "c": 6.953}, "sites": [["Tl", "4a", 0, 0, 0.25], ["In", "4b", 0, 0.5, 0.25], ["Se", "8h", 0.1743, 0.6743, 0]], "relaxed_in": "optB88-vdW", "starting_structure": "a measured one from the Crystallography Open Database", "before_relaxation": {"space_group": "I4/mcm", "cell": {"a": 8.064, "c": 6.833}, "sites": [["Tl", "4a", 0, 0, 0.25], ["In", "4b", 0, 0.5, 0.25], ["Se", "8h", 0.174, 0.674, 0]]}}, "measured": ["Measured at an unlisted temperature: a = 8.064 Å and c = 6.833 Å (Banys et al., Materials Letters 9, 269, 1990; COD 1537727). The relaxed volume is 3.9% larger. In the measured cell, the relaxed fractional coordinates put every atom within 0.01 Å of its measured place."], "notes_on_the_results": {"notes": ["Relaxed TlInSe₂: space group I4/mcm, 8 atoms in the primitive cell, 28.85 Å³ per atom, 6.87 g/cm³", "Neighbours: Tl has 8 Se at 3.48 Å and 2 Tl at 3.48 Å [TlSe₈ square antiprism]. In has 4 Se at 2.66 Å [InSe₄ tetrahedron, angles 98 to 115°]. Se has 2 In at 2.66 Å (82° apart) and 4 Tl at 3.48 Å. The shortest In–In distance is 3.48 Å.", "Formation energy: −0.538 eV per atom, from hcp Tl (space group P6_3/mmc), tetragonal In (space group I4/mmm) and trigonal Se (space group P3_121).", "Magnetism: no moments survive from a start with parallel spins.", "Band gap (optB88-vdW): 0.71 eV, direct, at the zone-boundary point k = (1, 0, 0). Spin–orbit coupling, which is left out, may narrow or close this gap. In our tests on 202 insulators with thallium, pooled over methods from PBE and r²SCAN to hybrids and G₀W₀, it took 0.15 eV off the gap in the median, and up to 1.0. Here k is in the reciprocal axes of the conventional cell."]}, "run_times": {"this_calculation": ["VASP, optB88-vdW single point (8 atoms, 3×3×3 k-mesh, spin-polarised, light settings): 36 s on 16 vCPUs (Intel Xeon).", "The learned potential PET-OMat, finite-difference Hessian to precondition DFT's relaxation, 2 runs (8 atoms): 10 s each on 4 vCPUs (AMD EPYC).", "VASP, optB88-vdW relaxation, 2 runs (8 atoms, 3 steps): 1.8 min (3×3×3 k-mesh) and 2.7 min (5×5×5 k-mesh) on 16 vCPUs (AMD EPYC).", "VASP, optB88-vdW single point with band energies (8 atoms, 5×5×5 k-mesh, bands at 64 k-points): 2.3 min on 16 vCPUs (AMD EPYC).", "Together these used 2.0 vCPU-hours."]}}